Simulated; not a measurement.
{"formula": "Sc6C2PS3", "space_group": "C2/m", "property": "orbital make-up of the electronic states", "method": {"name": "r²SCAN, with Löwdin's projections of the states", "program": "our DFT code", "known_error": "In our tests on 61 crystals, our DFT code and VASP agreed within 0.05 eV on a centre and 1 point on a share nine times in ten, but another choice of orbitals often changes a share by 10 to 60% of itself, and typically moves a centre by 0.1 eV, or by 0.3 for an early metal's d and 0.7 for a metal's p."}, "notes": ["Our DFT code projects the states on free atoms' orbitals, made orthogonal by Löwdin's method, and our own script averages over energy, so counts and shares are approximate.", "A shell's centre is the mean energy of the middle 80% of its filled states, over all its element's atoms, and its marks are the means around their 10% and 90% points. Its count includes its share of the bonds, so a formally empty shell has one too.", "Energies are from the Fermi level, and states are counted down to −17 eV. A shell may have gaps between its marks, so its centre is a mean and needn't be a level. Weight in a distant band can pull a mark far out, and the centre too.", "Densities of states are of both spins, and are converged to about 5%, except beside narrow peaks and in dips. Those at the Fermi level are averaged over about 0.1 eV, so beside a steep edge they take in its tail.", "The rest of the states lies in shells that aren't named, such as most elements' outer s, or in no orbital, as between the atoms. Most metals' empty p shells aren't projected on, so their neighbours' counts and shares take in part of that weight.", "The d shell of Sc is wide enough to take in part of the neighbours' states, so its weight in the filled states and at the Fermi level can be too high."], "structure": {"cell": {"a": 6.156, "b": 10.652, "c": 6.308, "beta": 109.08}, "sites": [["Sc", "4i", 0.2865, 0, 0.785], ["Sc", "8j", 0.2482, 0.3205, 0.7833], ["C", "4g", 0, 0.333, 0], ["P", "2a", 0, 0, 0], ["S", "2d", 0, 0.5, 0.5], ["S", "4h", 0, 0.1616, 0.5]], "relaxed_in": "r²SCAN", "starting_structure": "a calculated one from the Alexandria database"}, "values": {"filled_shells": {"Sc 3d": {"electrons_per_atom": 1.8, "centre_eV": null, "lower_mark_eV": null, "upper_mark_eV": -1.3}, "C 2p": {"electrons_per_atom": 3.5, "centre_eV": -2.33, "lower_mark_eV": -3.7, "upper_mark_eV": -1.8}, "P 3p": {"electrons_per_atom": 4.1, "centre_eV": -3.28, "lower_mark_eV": -5.2, "upper_mark_eV": -2.0}, "S 3p": {"electrons_per_atom": 4.8, "centre_eV": -4.69, "lower_mark_eV": -6.0, "upper_mark_eV": -3.0}}, "states_at_the_fermi_level_per_eV_per_atom": 0.18, "mean_states_per_eV_per_atom_in_ranges_from_the_fermi_level": {"−1.5 to 0 eV": 0.077, "−0.3 to 0 eV": 0.14, "0 to 0.3 eV": 0.23, "0 to 1.5 eV": 0.39}, "shares_at_the_fermi_level_percent": {"Sc 3d": 85, "S 3p": 5, "C 2p": 4, "P 3p": 2, "the rest": 5}, "states_at_the_fermi_level_per_eV_per_atom_of_its_element": {"Sc 3d": 0.31, "C 2p": 0.045, "P 3p": 0.035, "S 3p": 0.034}}, "ground_state": {"method": "r²SCAN", "program": "our DFT code", "energy_above_hull_meV_per_atom": 16, "magnetic_order": "none"}, "notes_on_the_results": {"notes": ["Part of Sc 3d lies far down, among the s bands, which pull its lower mark down to −9.1 eV, and can pull its centre too, which comes out at −3.48 eV, so neither is given as a value.", "Within 1.5 eV of the Fermi level the density of states, per eV and atom and averaged over about 0.1 eV, is highest (0.68) at the upper end of that range. Within 1.5 eV of the Fermi level it is lowest (0.011) at −0.95 eV."]}, "run_times": {"this_property": ["Our DFT code, r²SCAN single point with density of states (12 atoms, 294 k-points, 1,859-point k-mesh for the density of states): 40 s on 16 vCPUs (AMD EPYC)."]}}